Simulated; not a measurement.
{"formula": "Cu3Si", "space_group": "I4/mmm", "property": "orbital make-up of the electronic states", "method": {"name": "r²SCAN, with Löwdin's projections of the states", "program": "our DFT code", "known_error": "In our tests on 61 crystals, our DFT code and VASP agreed within 0.05 eV on a centre and 1 point on a share nine times in ten, but another choice of orbitals often changes a share by 10 to 60% of itself, and typically moves a centre by 0.1 eV, or by 0.3 for an early metal's d and 0.7 for a metal's p."}, "notes": ["Our DFT code projects the states on free atoms' orbitals, made orthogonal by Löwdin's method, and our own script averages over energy, so counts and shares are approximate.", "A shell's centre is the mean energy of the middle 80% of its filled states, over all its element's atoms, and its marks are the means around their 10% and 90% points. Its count includes its share of the bonds, so a formally empty shell has one too.", "Energies are from the Fermi level, and states are counted down to −12 eV, or −17 for Si 3p. A shell may have gaps between its marks, so its centre is a mean and needn't be a level. Weight in a distant band can pull a mark far out, and the centre too.", "Densities of states are of both spins, and are converged to about 5%, except beside narrow peaks and in dips. Those at the Fermi level are averaged over about 0.1 eV, so beside a steep edge they take in its tail.", "The rest of the states lies in shells that aren't named, such as most elements' outer s, or in no orbital, as between the atoms. Most metals' empty p shells aren't projected on, so their neighbours' counts and shares take in part of that weight."], "caution": "The crystal's structure or ground state is in some doubt; see the notes after the results.", "values": {"filled_shells": {"Cu 3d": {"electrons_per_atom": 9.7, "centre_eV": -3.78, "lower_mark_eV": -5.4, "upper_mark_eV": -2.5}, "Si 3p": {"electrons_per_atom": 3.4, "centre_eV": -4.56, "lower_mark_eV": -7.8, "upper_mark_eV": -0.7}}, "states_at_the_fermi_level_per_eV_per_atom": 0.29, "mean_states_per_eV_per_atom_in_ranges_from_the_fermi_level": {"−1.5 to 0 eV": 0.32, "−0.3 to 0 eV": 0.28, "0 to 0.3 eV": 0.3, "0 to 1.5 eV": 0.24}, "shares_at_the_fermi_level_percent": {"Si 3p": 39, "Cu 3d": 28, "the rest": 33}, "states_at_the_fermi_level_per_eV_per_atom_of_its_element": {"Cu 3d": 0.11, "Si 3p": 0.45}}, "structure": {"cell": {"a": 3.599, "c": 14.343}, "sites": [["Cu", "4c", 0, 0.5, 0], ["Cu", "4d", 0, 0.5, 0.25], ["Cu", "4e", 0, 0, 0.1235], ["Si", "4e", 0, 0, 0.3733]], "relaxed_in": "r²SCAN", "starting_structure": "a calculated one from the Alexandria database"}, "ground_state": {"method": "r²SCAN", "program": "our DFT code", "energy_above_hull_meV_per_atom": 36, "magnetic_order": "none"}, "notes_on_the_results": {"notes": ["Within 1.5 eV of the Fermi level the density of states, per eV and atom and averaged over about 0.1 eV, is highest (0.41) at the lower end of that range. Within 1.5 eV of the Fermi level it is lowest (0.20) at +1.20 eV.", "The remaining notes are on the crystal's structure and ground state.", "Another structure of this formula, one built by analogy in space group Pmmn, lies 24 meV per atom below the crystal."]}, "run_times": {"this_property": ["Our DFT code, r²SCAN single point with density of states (8 atoms, 10×10×10 k-mesh, 19×19×19 k-mesh for the density of states): 17 s on 16 vCPUs (AMD EPYC)."]}}